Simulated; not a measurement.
{"formula": "C3H3F3LiNO3S", "space_group": "P2_1/c", "property": "refractive index and optical absorption", "method": {"name": "r²SCAN+rVV10 by independent particles, moved to HSE06's gap, without excitons, local fields, phonons or spin–orbit coupling", "program": "dft", "known_error": "In our tests on 54 crystals with direct gaps over 1.2 eV, it missed the refractive index measured below the gap by 3% on average, while Abbe numbers were about a quarter too high, and absorption near the edge was often only half the measured."}, "notes": ["Local fields would lower the index and the absorption most for light polarised perpendicular to its chains.", "The onsets share the error of HSE06's gap. In our tests on 19 crystals other than halides to which it gave over 6 eV, HSE06 missed the measured gap, mostly an edge of absorption, by 0.65 eV on average, and was usually too narrow.", "Coordinates of k are in the reciprocal axes of the conventional cell.", "The remaining notes are on the crystal's structure and ground state.", "The gap in r²SCAN+rVV10 is typically 20 to 30% too narrow, by our tests."], "values": {"refractive_index_at_long_wavelengths": 1.5, "electronic_permittivity": 2.24, "refractive_index_at_589_nm": 1.51, "refractive_index_at_589_nm_by_polarisation": {"along b": 1.46, "nearly perpendicular to the bc plane": 1.47, "at 4° from c": 1.58}, "birefringence_at_long_wavelengths": 0.121, "birefringence_at_589_nm": 0.127, "abbe_number": 73, "onset_of_direct_absorption_at_1_per_μm_eV": 8.18, "onset_above_band_gap_eV": 0.04, "onset_of_direct_absorption_at_10_per_μm_eV": 9.25, "direct_absorption_at_589_nm_per_μm": 0, "efficiency_of_an_ideal_solar_cell_0.5_μm_thick_by_direct_absorption_percent": 0.0}, "structure": {"cell": {"a": 5.37, "b": 14.238, "c": 9.164, "beta": 89.57}, "sites": [["Li", "4e", 0.2113, 0.0609, 0.1725], ["C", "4e", 0.2186, 0.7429, 0.5506], ["C", "4e", 0.258, 0.0769, 0.5105], ["C", "4e", 0.2649, 0.1075, 0.66], ["O", "4e", 0.1143, 0.6094, 0.363], ["O", "4e", 0.2592, 0.5658, 0.6059], ["O", "4e", 0.4518, 0.1357, 0.0707], ["N", "4e", 0.2514, 0.0546, 0.3898], ["H", "4e", 0.0957, 0.0854, 0.7169], ["H", "4e", 0.2774, 0.1841, 0.6628], ["H", "4e", 0.4273, 0.078, 0.7141], ["S", "4e", 0.2923, 0.6254, 0.4784], ["F", "4e", -0.0103, 0.7435, 0.6082], ["F", "4e", 0.2295, 0.6927, 0.9444], ["F", "4e", 0.3822, 0.7342, 0.1529]], "relaxed_in": "r²SCAN+rVV10", "starting_structure": "a measured one from the Crystallography Open Database"}, "ground_state": {"method": "r²SCAN+rVV10", "program": "dft", "energy_above_hull_meV_per_atom": 292, "magnetic_order": "none"}, "notes_on_the_results": {"notes": ["Every transition is moved up by 1.40 eV, which makes the least direct gap 8.16 eV, as in HSE06. That is also its band gap, to within 0.02 eV.", "The transition across r²SCAN+rVV10's least direct gap, at a point near k = (0.01, 0, −0.37), is weak: its Kane energy 2|p|²/m is 0.06 eV, as a mean over polarisations. That is summed over the 2 transitions within about 0.03 eV of the lowest. The first transition at that point whose mean Kane energy is 1 eV or more lies 1.15 eV higher.", "The polarisations' onsets lie close together: their spread, from where one reaches 1 per μm to where all do, is 0.07 eV.", "Up to 15 eV, the mean ε₂, smoothed by 0.1 eV, has 5 peaks, of which the lowest in energy and the most prominent are 0.26 at 8.4 eV, 5.3 at 9.7 eV, 2.8 at 11.1 eV and 2.6 at 14.1 eV.", "The remaining notes are on the crystal's structure and ground state.", "Its volume ends 8% smaller than in the measured structure from which it began. The calculation leaves out thermal and zero-point expansion."]}, "run_times": {"this_property": ["HSE06 single point with band energies (60 atoms, 8 k-points, bands at 6 k-points): 28 s on 32 vCPUs (AMD EPYC).", "r²SCAN+rVV10 single point with independent-particle optics (60 atoms, 24 k-points, 316 bands, k·p interpolation between the k-points): 73 s on 16 vCPUs (AMD EPYC).", "r²SCAN+rVV10 single point with independent-particle optics (60 atoms, 24 k-points, 1 k-point for the optics, 121 empty bands): 42 s on 16 vCPUs (AMD EPYC).", "Together these used 46 vCPU-minutes."]}}